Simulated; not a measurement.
{"formula": "CaPtZn2", "space_group": "Pnma", "property": "optical response and colour of a metal", "method": {"name": "r²SCAN", "program": "dft", "known_error": "In our tests on 21 metals, its reflectance near 633 nm missed the measured one by 4 percentage points in the median, but by 19 to 28 in copper, TiN and AuAl₂, and in an earlier test by 38 in VN."}, "notes": ["The spectrum is that of independent particles, without local fields or spin–orbit coupling. The free electrons' damping isn't calculated, but taken as 0.1 eV. The transitions between bands are smeared by 0.1 eV, and their lifetimes, which would smooth peaks and dips, are left out.", "A reflectance is a flat surface's at normal incidence, and the colour is that of its mirror reflection in daylight. They and ε are means over polarisations. The film is free-standing and has that mean ε, and the sunlight is AM1.5G. The sphere is far smaller than the wavelength, and a value for a range is a mean over photon energy. The dip is the lowest clear local minimum from 390 to 750 nm, and its place is only rough.", "The lowest plasmon is taken as the first energy at which ε₁ rises through zero with an ε₂ under 2, or under 5 if that zero is sharp. The strongest peak of energy loss can lie far higher. Over 8 eV ε₁ often grazes zero, so the plasmon can be many eV wide, and another zero could have counted. Its energy hasn't been tested against measurement."], "values": {"unscreened_plasma_energy_of_free_electrons_eV": 3.7, "least_unscreened_plasma_energy_over_polarisations_eV": 3.0, "polarisation_of_plasmon_and_onset": "along b", "lowest_plasmon_eV": 11.83, "interband_onset_eV": null, "reflectance_percent": {"450 nm": 46, "550 nm": 54, "633 nm": 58, "650 nm": 59}, "permittivity_at_633_nm": {"ε1": -5.7, "ε2": 16}, "dip_in_reflectance": {"wavelength_nm": 490, "reflectance_percent": 46}, "interband_ε2": {"0.5 eV": 71, "0.75 eV": 48, "1 eV": 30, "1.25 eV": 24, "1.5 eV": 21, "2 eV": 15, "3 eV": 11, "5 eV": 5.2}, "plasmonic_quality_−ε1/ε2_at_633_nm": 0.36, "colour_CIELAB": {"L*": 78, "a*": 4, "b*": 7, "C*": 8}, "sunlight_absorbed_by_an_opaque_piece_percent": 40, "daylight_through_a_10_nm_film_percent": 33, "width_of_hyperbolic_range_eV": 0.0, "absorption_of_a_small_sphere_in_water_um2_per_um3": {"400 to 700 nm": 22, "700 to 1350 nm": 5.6}, "mean_interband_ε2_from_800_to_2500_nm": 36}, "structure": {"cell": {"a": 7.63, "b": 7.034, "c": 5.669}, "sites": [["Ca", "4c", 0.0392, 0.25, 0.1094], ["Pt", "4c", 0.3667, 0.25, 0.8527], ["Zn", "8d", 0.158, 0.0575, 0.5894]], "relaxed_in": "r²SCAN", "starting_structure": "a calculated one from the Open Quantum Materials Database"}, "ground_state": {"method": "r²SCAN", "program": "dft", "energy_above_hull_meV_per_atom": 2, "magnetic_order": "none"}, "notes_on_the_results": {"notes": ["The free electrons' plasma energy is 3.70 eV (3.4 along a, 4.5 along b and 3.0 along c). The plasmon is given for light polarised along b, where the crystal conducts best. That polarisation's ε₁ first rises through zero at 2.51 eV, but with an ε₂ of 9.1 that is too damped to count as a plasmon. The lowest zero that is sharp, or has little loss, is the plasmon at 11.83 eV.", "For light polarised along b, the ε₂ of the transitions between bands is already over 1 at 0.3 eV, the lowest energy that is looked at, so no onset is given. A clear window, in which it stays under 1 just above the plasmon, is looked for only where the plasmon lies under 5 eV.", "At 633 nm, by axis, ε is −5.9 + 25i along a, −7.9 + 12i along b and −3.3 + 11i along c. Depending on the polarisation, it reflects 62% along a, 62% along b and 51% along c, a contrast of 11 points.", "The absorption of a small sphere of it in water has no strong, clear peak between 0.5 and 5 eV, but rises to 74 μm² per μm³ by 5 eV. The sphere's plasmon needs ε₁ near −3.5 and a small ε₂.", "From 4.34 eV to 5.67 eV, ε₁ is negative for one polarisation and positive for another, and that is the widest of several such stretches. But to count as hyperbolic it has to be larger in size than ε₂ in both, and no such range is 0.05 eV wide. Within that stretch it comes nearest at 4.92 eV, where ε is −0.54 + 4.3i along a, −0.51 + 4.9i along b and 0.44 + 5.5i along c."]}, "run_times": {"this_property": ["r²SCAN single point with independent-particle optics (16 atoms, 180 k-points, 45-point k-mesh for the optics, 234 bands, k·p interpolation between the k-points): 2.1 min on 4 vCPUs (AMD EPYC)."]}}